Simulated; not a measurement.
{"formula": "C14H11LiO4", "space_group": "P-1", "property": "point defect", "of": {"defect": "Cl on O's site", "site": ["O", "2i", 0.344, 0.2774, 0.0992]}, "method": {"name": "HSE06 supercell at one k-point, with the atoms held where r²SCAN+rVV10 left them after a search in PBEsol, and corrected for its size", "program": "VASP 6.6.1, with our DFT code for the band gap and the permittivities, and pydefect 0.10.1 for the correction"}, "notes": ["Charges from +1 to −1 were calculated, in a supercell of 120 atoms whose images lie 9.4 Å apart. There, at one mean-value k-point, away from Γ, VASP relaxed twelve defect structures with PBEsol, and then, with r²SCAN+rVV10, the best at each charge that the defect held. A relaxation stops, often at its first step in the second functional, once it is predicted to gain under 4 meV more in the first or 8 meV in the second, and that gain is counted. One that runs out of steps may have up to 50 meV left. The size correction (after Kumagai and Oba) uses a static permittivity of 2.6 to 4.2 by axis. Of three sites it is on the one that is lowest at a charge of +1, by 0.18 and 0.23 eV in PBEsol. Its other charges were started only there, and on another site its levels may differ. Of the four sites that O has, only three were calculated.", "Only the nearest neighbours are listed, so longer bonds may be left out.", "The remaining notes are on the crystal's structure and ground state.", "The gap in r²SCAN+rVV10 is typically 20 to 30% too narrow, by our tests."], "caution": "Some of these results are doubtful; see the notes after them.", "values": {"host_band_gap_eV": 4.44, "stable_charges": [1, 0], "transition_levels": [{"charges": "+1/0", "above_valence_band_eV": 2.81, "below_conduction_band_eV": 1.63}]}, "structure": {"cell": {"a": 5.359, "b": 8.265, "c": 13.14, "alpha": 95.68, "beta": 94.6, "gamma": 95.04}, "sites": [["Li", "2i", 0.2034, 0.0586, 0.0614], ["H", "2i", 0.0467, 0.1635, 0.6307], ["H", "2i", 0.0278, 0.444, 0.9216], ["H", "2i", 0.079, 0.2206, 0.2246], ["H", "2i", 0.1387, 0.3697, 0.3989], ["H", "2i", 0.1622, 0.7743, 0.2094], ["H", "2i", 0.185, 0.6673, 0.4798], ["H", "2i", 0.3712, -0.0054, 0.2929], ["H", "2i", 0.3631, 0.4583, 0.2624], ["H", "2i", 0.4161, 0.7665, 0.0404], ["H", "2i", 0.444, 0.3235, 0.6035], ["H", "2i", 0.4291, 0.1423, 0.4672], ["C", "2i", 0.0118, 0.2948, 0.7778], ["C", "2i", 0.0292, 0.7131, 0.6241], ["C", "2i", 0.0615, 0.7977, 0.7218], ["C", "2i", 0.1288, 0.2608, 0.6884], ["C", "2i", 0.1194, 0.4173, 0.8523], ["C", "2i", 0.2119, 0.7338, 0.5559], ["C", "2i", 0.278, 0.9035, 0.7519], ["C", "2i", 0.3164, 0.9948, 0.857], ["C", "2i", 0.3533, 0.3498, 0.6732], ["C", "2i", 0.3451, 0.5057, 0.8374], ["C", "2i", 0.4277, 0.8398, 0.5855], ["C", "2i", 0.4618, 0.4717, 0.7476], ["C", "2i", 0.461, 0.9234, 0.6832], ["C", "2i", 0.4616, 0.6394, 0.9138], ["O", "2i", 0.1379, 0.9928, 0.9135], ["O", "2i", 0.3388, 0.6643, 0.9958], ["O", "2i", 0.344, 0.2774, 0.0992], ["O", "2i", 0.4673, 0.931, 0.115]], "relaxed_in": "r²SCAN+rVV10", "starting_structure": "a measured one from the Crystallography Open Database"}, "ground_state": {"method": "r²SCAN+rVV10", "program": "our DFT code", "energy_above_hull_meV_per_atom": 153, "magnetic_order": "none"}, "notes_on_the_results": {"notes": ["VASP then ran HSE06 on three of the defect's structures and on the perfect cell, with the atoms held. Those are the states that were stable in r²SCAN or might become so, and the hybrid hasn't tested any other charge. The valence-band top is the perfect cell's highest level, moved by r²SCAN's step from its k-point to the true top, and the gap of 4.4 eV is HSE06's by our DFT code.", "As the Fermi level rises through the gap, the defect's charge goes from +1 to 0. (+1/0) lies 2.81 eV above the valence-band top and 1.63 eV below the conduction-band bottom. No negative state was found to be stable in the gap (though the crossing (0/−1) lies only 0.09 eV inside the conduction band).", "Counting from the valence-band top, the study from r²SCAN+rVV10's energies, in the same gap, has (+1/0) at 2.69 eV; (0/−1) at 4.32 eV.", "At a charge of +1, it has 1 C at 1.76 Å, where O had 1 C at 1.23 Å, and lies 0.7 Å off the site. At a charge of 0, with one unpaired electron and 33% of the atoms' spin on one C, it has 1 C at 1.73 Å, where O had 1 C at 1.23 Å, and lies 0.6 Å off the site.", "At a charge of +1, HSE06 leaves a force of 0.8 eV/Å, net of any in the perfect cell, on an atom, so that state might gain up to some tenths of an eV by relaxing.", "HSE06 often makes so wide a gap too narrow, by a few tenths of an eV or, in the widest, by over 2 eV, so levels may lie further from one edge or both than is given, and one just inside the true gap may be missed.", "The remaining notes are on the crystal's structure and ground state.", "Its volume ends 5% smaller than in the measured structure from which it began. The calculation leaves out thermal and zero-point expansion."], "on_the_method": {"known_error": "Twenty donors' levels were 0.13 eV from measured ones on average, but the eight deeper than 0.1 eV were 0.3 off and the worst 1.2."}}, "run_times": {"this_property": ["Our DFT code, r²SCAN single point, 2 runs (60 atoms): 10 s (18 k-points) and 20 s (80 k-points) on 16 vCPUs (AMD EPYC).", "Our DFT code, r²SCAN single point with band energies, 3 runs (60 atoms, 18 k-points): from 10 s (bands at 15 k-points) to 23 s (bands at 88 k-points) on 16 vCPUs (AMD EPYC), summing to 52 s.", "Our DFT code, HSE06 single point with band energies (60 atoms, 12 k-points, bands at 2 k-points): 2.4 min on 16 vCPUs (AMD EPYC).", "Our DFT code, r²SCAN single point with band energies (60 atoms, 36 k-points, bands at 4 k-points): 9 s on 16 vCPUs (AMD EPYC).", "Our DFT code, r²SCAN DFPT Γ-point phonons, permittivity and Born charges with their ground state (60 atoms, 18 k-points, further k-points of its own for the field's response): 89 s on 16 vCPUs (AMD EPYC).", "pydefect, finite-size charge corrections, 13 runs: 2 to 3 s each on 4 vCPUs (AMD EPYC), summing to 32 s.", "Its runs, timed or not, include those on the perfect crystal, and the semilocal search for the defect's structures."]}}